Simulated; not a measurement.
{"formula": "C18H32CdN6O8", "space_group": "C2", "property": "point defect", "of": {"defect": "C vacancy", "site": ["C", "4c", 0.1643, 0.7208, 0.3239]}, "method": {"name": "r²SCAN+rVV10 supercell at one k-point, searched from several starting structures in PBEsol, corrected for its size, and set against HSE06's band edges", "program": "VASP 6.6.1, with our DFT code for the band edges and the permittivity, and pydefect 0.10.1 for the correction"}, "notes": ["The remaining notes are on the crystal's structure and ground state.", "The gap in r²SCAN+rVV10 is typically 20 to 30% too narrow, by our tests."], "caution": "Some of these results are doubtful; see the notes after them.", "structure": {"cell": {"a": 25.665, "b": 5.437, "c": 8.975, "beta": 107.25}, "sites": [["N", "4c", 0.045, 0, 0.9346], ["N", "4c", 0.1371, 0.5569, 0.5467], ["N", "4c", 0.154, 0.3014, 0.8255], ["H", "4c", 0.012, 0.1436, 0.6432], ["H", "4c", 0.0151, 0.8777, 0.8812], ["H", "4c", 0.0304, 0.8294, 0.6422], ["H", "4c", 0.0703, 0.0578, 0.5866], ["H", "4c", 0.0651, 0.9175, 0.0374], ["H", "4c", 0.0997, 0.854, 0.4088], ["H", "4c", 0.1123, 0.8956, 0.8612], ["H", "4c", 0.1278, 0.3761, 0.5488], ["H", "4c", 0.1485, 0.8117, 0.2111], ["H", "4c", 0.1674, 0.145, 0.7849], ["H", "4c", 0.1758, 0.6468, 0.9156], ["H", "4c", 0.1829, 0.5463, 0.307], ["H", "4c", 0.1952, 0.8384, 0.4007], ["H", "4c", 0.2334, 0.1347, 0.1544], ["H", "4c", 0.239, 0.9252, 0.0092], ["H", "4c", 0.2519, 0.3212, 0.7971], ["Cd", "2a", 0, 0.3339, 0], ["C", "4c", 0.0464, 0.0164, 0.6657], ["C", "4c", 0.0748, 0.5134, 0.2862], ["C", "4c", 0.0804, 0.0358, 0.8362], ["C", "4c", 0.1071, 0.2887, 0.8637], ["C", "4c", 0.1179, 0.6769, 0.3955], ["C", "4c", 0.1643, 0.7208, 0.3239], ["C", "4c", 0.1661, 0.6733, 0.6749], ["C", "4c", 0.1838, 0.5267, 0.8273], ["C", "4c", 0.2448, 0.4735, 0.8679], ["O", "4c", 0.0428, 0.6245, 0.1697], ["O", "4c", 0.0747, 0.2885, 0.3106], ["O", "4c", 0.0864, 0.4652, 0.9113], ["O", "4c", 0.1802, 0.8916, 0.6753]], "relaxed_in": "r²SCAN+rVV10", "starting_structure": "a measured one from the Crystallography Open Database"}, "values": {"host_band_gap_eV": 6.28, "stable_charges": [0], "further_charges_may_be_stable": true, "transition_levels": [], "formation_energy_with_fermi_level_at_valence_band_top_eV": {"0": 0.61}, "formation_energy_with_fermi_level_in_mid_gap_eV": 0.61, "growth_for_these_energies": {"chemical_potentials_from_elements_at_0_K_eV": {"C": 0.0}, "in_equilibrium_with": ["the phases into which the crystal would decompose, in its place", "elemental C", "solid NH₃·H₂O", "solid CH₄ from the Materials Project", "solid H₂O from the Materials Project"]}}, "ground_state": {"method": "r²SCAN+rVV10", "program": "our DFT code", "energy_above_hull_meV_per_atom": 110, "magnetic_order": "none"}, "notes_on_the_results": {"notes": ["Charges from +2 to −2 were calculated, in a supercell of 130 atoms whose images lie 10.5 Å apart. There, at one mean-value k-point, away from Γ, VASP relaxed 18 defect structures with PBEsol, and then, with r²SCAN+rVV10, the best at each charge that the defect held. A relaxation stops, often at its first step in the second functional, once it is predicted to gain under 4 meV more in the first or 8 meV in the second, and that gain is counted. One that runs out of steps may have up to 50 meV left. The size correction (after Kumagai and Oba) uses a static permittivity of 3.1 to 3.9 by axis. Of three sites it is on the one that is lowest at a charge of 0, by 0.04 and 2.78 eV in PBEsol. Its other charges were started only there, and on another site its levels may differ. Of the nine sites that C has, only three were calculated.", "Aligned by the mean electrostatic potential, HSE06's valence-band top lies 0.74 eV below r²SCAN+rVV10's, and its conduction-band bottom 0.47 eV above r²SCAN+rVV10's, whose gap is 5.07 eV with the supercell's settings. Unless it is said below, a deep level stays put while those edges move, so its depth changes by that edge's shift.", "At a charge of 0, one H atom nearby moves 1.9 Å away from the site, and then has 1 H at 0.75 Å, while 2 other H atoms move 1.4 Å, and 4 atoms have between them formed 1 H–H bond of 0.75 Å and 1 C–H bond of 1.10 Å. At a charge of −2, one H atom nearby moves 2.8 Å towards the site, and then has 1 H at 0.73 Å, while 2 other H atoms move 1.5 to 2.1 Å, and 4 atoms have between them formed 2 H–H bonds of 0.74 Å.", "By these energies the crystal can't form from H₂, N₂ and O₂ at 1000 K and 1 bar (−0.71 eV for H, −1.03 eV for N and −1.10 eV for O), so, of the growths that its competing phases allow, the one that needs the least of those gases is taken, whether or not it is the best. These energies put the crystal 110 meV per atom above its competing phases of other formulas, so it is taken as level with them, which narrows the chemical potentials' range or fixes them.", "At a charge of −2 at least one starting structure didn't settle, or rearranged the whole cell, and is left out.", "At a charge of −2, but for the move of the conduction-band bottom to HSE06's, electrons are bound hardly more deeply than in the perfect crystal, if at all, and may lie on the host. So that charge isn't counted. Whether a charge more negative than 0 is stable isn't known, since that turns on an energy that this method can't give.", "These numbers aren't settled, and are only for information. With the Fermi level at the valence-band top, the formation energy came out at 6.77 eV at a charge of −1 and 11.14 eV at −2. Counted from the valence-band top, the runs put the level (0/−2) at 5.27 eV.", "No growth is in equilibrium with so unstable a crystal. Its own atoms' chemical potentials are on average 0.11 eV higher than those that are used, and one element's may be many times that, which would shift the formation energies, but not the levels.", "Only the nearest neighbours are listed, so longer bonds may be left out. HSE06 often makes so wide a gap too narrow, by a few tenths of an eV or, in the widest, by over 2 eV, so levels may lie further from one edge or both than is given, and one just inside the true gap may be missed. The edges' error also passes into the formation energies of charged states, and of those with a shallow or localised carrier."], "on_the_method": {"known_error": "This sort of defect wasn't checked systematically, but donors' levels deeper than 0.1 eV were 0.4 eV from measured ones on average, and anion vacancies' 0.6 eV; formation energies were 0.5 eV off for Schottky and Frenkel pairs, nearly all in halides, and a like calculation of neutral oxygen vacancies was 0.8 eV off."}}, "run_times": {"this_property": ["Our DFT code, r²SCAN single point, 2 runs (65 atoms): 12 s (15 k-points) and 27 s (80 k-points) on 16 vCPUs (AMD EPYC).", "Our DFT code, r²SCAN single point with band energies, 3 runs (65 atoms, 15 k-points): from 21 s (bands at 25 k-points) to 44 s (bands at 44 k-points) on 16 vCPUs (AMD EPYC), summing to 95 s.", "Our DFT code, HSE06 single point with band energies (65 atoms, 15 k-points, bands at 5 k-points): 6.6 min on 16 vCPUs (AMD EPYC).", "Our DFT code, r²SCAN single point with band energies (65 atoms, 36 k-points, bands at 4 k-points): 17 s on 16 vCPUs (AMD EPYC).", "Our DFT code, r²SCAN DFPT Γ-point phonons, permittivity and Born charges with their ground state (65 atoms, 15 k-points, further k-points of its own for the field's response): 3.5 min on 16 vCPUs (AMD EPYC).", "pydefect, finite-size charge corrections, 17 runs: 2 to 3 s each on 4 vCPUs, summing to 44 s.", "Its runs, timed or not, include those on the perfect crystal, and any on an element, but not those behind its hull of competing phases."]}}